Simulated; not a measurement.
{"series": "Interstitial He at the 30° Shockley partial in diamond-cubic elements", "what_changes": "the host", "about": "These values are gathered from the members' own records, and the series may have further members that aren't given here. A pair of members is compared in the methods that have both. The methods disagree on it if two put it in opposite orders, each by more than any stated margin, and it's otherwise too close to tell if one is within that margin. Signs are counted likewise. A percentage is null where the mean size is within the margin. Agreement between methods doesn't show that they're right.", "quantities": [{"quantity": "the binding energy at the best place found, with the Fermi level at mid-gap unless a note says otherwise, in eV (positive for attraction)", "methods_and_checks": ["Plane-wave PAW DFT, on periodic arrays of dislocations 1 to 4 nm apart. r²SCAN relaxed the structures, and the other methods are single points. This kind of calculation missed its small check against measurements. In Si, r²SCAN binds neutral O 44% and neutral B 90% more strongly than measured, and neutral Au 53% more weakly, though measurements average over sites. A weaker check of sites, mostly against images of nitride alloys, passed with 9 of 10: in eight cases in GaN, AlN and diamond (four from one experiment) r²SCAN puts the solute on the observed side of the core, as its size alone would, and in GaN it picks the dislocation that gathers more Al, but not the one that gathers more Mg. Binding energies in other hosts, and the charge levels, are unchecked."], "members": [{"member": "diamond", "r²SCAN": 3.46, "HSE06": 3.41, "dielectric-dependent r²SCAN hybrid": 3.49}, {"member": "Si", "r²SCAN": 0.71, "HSE06": 0.68, "dielectric-dependent r²SCAN hybrid": 0.71}, {"member": "Ge", "note": "Its record lists doubts.", "r²SCAN": 0.56, "HSE06": 0.55, "dielectric-dependent r²SCAN hybrid": 0.56}], "agreement": {"margin": 0.03, "all methods": {"on_each_member's_sign": {"agree": 3, "disagree": 0}, "on_each_pair's_order": {"agree": 3, "disagree": 0}}, "HSE06 against r²SCAN": {"on_each_member's_sign": {"agree": 3, "disagree": 0}, "on_each_pair's_order": {"agree": 3, "disagree": 0}, "mean_difference": -0.03, "mean_absolute_difference_as_percent_of_the_mean_size": 1.9, "mean_absolute_difference_in_changes_between_members_as_percent_of_their_mean_size": 1.4}, "dielectric-dependent r²SCAN hybrid against r²SCAN": {"on_each_member's_sign": {"agree": 3, "disagree": 0}, "on_each_pair's_order": {"agree": 3, "disagree": 0}, "mean_difference": 0.01, "mean_absolute_difference_as_percent_of_the_mean_size": 0.6, "mean_absolute_difference_in_changes_between_members_as_percent_of_their_mean_size": 1.0}}}]}